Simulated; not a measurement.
{"formula": "NiTiO3", "space_group": "R-3", "property": "the optical frequencies, with the atoms that move in each", "method": {"name": "lattice dynamics at Γ, starting from the crystal as relaxed in r²SCAN+D3", "program": "our DFT code", "run_in": "r²SCAN+D3", "as_run": ["Our DFT code calculated the vibrations at Γ from displacements in r²SCAN+D3, for the relaxed crystal, in its magnetic order."], "in_general": "The harmonic frequencies at the zone centre of the primitive cell are calculated in the ground state's own method and magnetic order, for a metal or an insulator. They leave out the longitudinal shift, anharmonicity and the rest of the zone, so they can't show that a crystal is stable. Against 15 or more crystals' measurements, r²SCAN's and HSE06's highest frequency was typically 2 or 3% off, more if soft. Our DFT code gives the force constants, or VASP the forces on displaced atoms, from which our own scripts take them. The scripts impose the crystal's symmetry and the acoustic sum rule, and find the modes."}, "notes": ["Our DFT code calculated the vibrations at Γ from displacements in r²SCAN+D3, for the relaxed crystal, in its magnetic order."], "structure": {"cell": {"a": 5.013, "c": 13.674}, "sites": [["Ni", "6c", 0, 0, 0.1504], ["Ti", "6c", 0, 0, 0.3565], ["O", "18f", 0.0137, 0.6994, 0.2527]], "relaxed_in": "r²SCAN+D3", "starting_structure": "a measured one from the Crystallography Open Database"}, "values": {"lowest_optical_vibration_at_Γ_in_cm⁻¹": 198, "highest_vibration_at_Γ_without_the_longitudinal_shift_in_cm⁻¹": 701}, "notes_on_the_results": {"notes": ["Optical vibrations at Γ in cm⁻¹, each with the element that has the largest share of its kinetic energy: 198 (81% Ni), 236 (×2, 89% Ni), 240 (×2, 47% Ti), 243 (80% Ti), 286 (53% Ni), 294 (×2, 94% O), 314 (×2, 79% O), 342 (×2, 53% Ti), 369 (54% O), 396 (99% O), 432 (×2, 94% O), 464 (×2, 74% O), 479 (97% O), 494 (76% O), 552 (×2, 87% O), 620 (×2, 86% O), 680 (96% O), 701 (99% O). In a polar crystal these are the transverse frequencies.", "Each element's frequency in cm⁻¹, if one of its atoms moved in every primitive cell, all in step, with the other atoms held, as a root mean square over sites and directions: Ni 232, Ti 340 and O 465. The root mean square of all the frequencies at Γ, with the three acoustic ones as zero, is 405 cm⁻¹."]}, "run_times": {"this_calculation": ["Our DFT code, r²SCAN+D3 finite-difference Γ-point phonons with their ground state (20 atoms, 81 k-points, spin-polarised): 30 min on 16 vCPUs (Intel Xeon)."]}}